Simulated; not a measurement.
{"formula": "K2NaNpBr8", "space_group": "P2/m", "property": "band gap", "method": {"name": "HSE06, without phonons or spin–orbit coupling", "program": "dft", "known_error": "We have no test on such magnets, and in our tests on four magnetic dioxides of actinides HSE06 missed the measured gap by 0.3 eV on average."}, "notes": ["Whether the gap is direct is judged in the zone of the magnetic cell, which is twice as large as the crystal's primitive cell and folds its bands.", "Spin–orbit coupling, which is left out, splits a partly filled f shell, and may change this gap markedly.", "The remaining notes are on the crystal's structure and ground state.", "A partly filled 5f shell has several states in r²SCAN, and a calculation can end in one that is up to 0.1 eV per atom above the lowest, with another gap and another ranking of the magnetic orders.", "The ground state's moments on neptunium are the spins alone, without the orbital moments that spin–orbit coupling brings. The real moments on neptunium, and their order, may be quite different, or they may vanish.", "r²SCAN puts the filled 5f levels of neptunium too high and the empty ones too low, so the real gap may be much wider than r²SCAN's, as it was by 1.5 to 2 eV in our tests of three dioxides.", "r²SCAN+rVV10 can choose the wrong magnetic order, or give one to a crystal that really has none."], "caution": "The crystal's structure or ground state is in some doubt; see the notes after the results.", "values": {"band_gap_eV": 2.07, "gap_type": "indirect", "least_direct_gap_eV": 2.1, "band_gap_with_spin_orbit_eV": null}, "structure": {"cell": {"a": 6.789, "b": 8.7, "c": 7.214, "beta": 90.58}, "sites": [["K", "2i", 0, 0.248, 0], ["Na", "1g", 0.5, 0, 0.5], ["Np", "1h", 0.5, 0.5, 0.5], ["Br", "2m", 0.3356, 0, 0.1211], ["Br", "2n", 0.2956, 0.5, 0.1686], ["Br", "4o", 0.2539, 0.2672, 0.6224]], "relaxed_in": "r²SCAN+rVV10", "starting_structure": "a calculated one from the Alexandria database"}, "ground_state": {"method": "r²SCAN+rVV10", "program": "dft", "energy_above_hull_meV_per_atom": 102, "band_gap_eV": 1.02, "band_gap_with_spin_orbit_eV": 0.86, "magnetic_order": "antiferromagnetic"}, "notes_on_the_results": {"notes": ["HSE06 with spin–orbit coupling isn't set up here for magnets. The change that the coupling makes in r²SCAN+rVV10 would leave a gap of 1.91 eV, but what it does to this partly filled shell there needn't hold in HSE06.", "The remaining notes are on the crystal's structure and ground state.", "The crystal's relaxation moved far from the starting structure."]}, "run_times": {"this_property": ["HSE06 single point with band energies, 2 runs (24 atoms, 12 k-points, bands at 6 k-points, spin-polarised): 6.1 to 6.7 min each on 32 vCPUs (AMD EPYC).", "PBEsol+U single point, 2 runs (24 atoms, 4 k-points, spin-polarised): 17 to 86 s each on 4 vCPUs (AMD EPYC).", "PBEsol+U search for the lowest filling of the orbitals (24 atoms, 4 k-points, spin-polarised, light settings): 3.0 min on 4 vCPUs (AMD EPYC).", "Together these used 7.1 vCPU-hours."]}}